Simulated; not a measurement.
{"formula": "LiCl·H2O", "space_group": "Cmcm", "property": "band gap", "method": {"name": "HSE06, without phonons or spin–orbit coupling, but for the values that name the coupling", "program": "dft"}, "notes": ["HSE06's band edges were sought on its k-mesh, at points where the ground state's bands lie at or near their edges, and where its own levels pointed to a narrower gap. So a place that symmetry doesn't fix is usually taken from those bands, and is only rough.", "Coordinates of k are in the reciprocal axes of the conventional cell."], "structure": {"cell": {"a": 7.592, "b": 7.681, "c": 7.591}, "sites": [["Li", "4a", 0, 0, 0], ["Li", "4c", 0, 0.3197, 0.25], ["O", "8f", 0, 0.2652, 0.507], ["H", "16h", 0.1004, 0.3147, 0.5705], ["Cl", "8g", 0.2389, 0.0248, 0.25]], "relaxed_in": "r²SCAN", "starting_structure": "a measured one from the Crystallography Open Database"}, "values": {"band_gap_eV": 6.94, "gap_type": "indirect, but nearly direct", "valence_top_at": "near k = (0, 1, 0.18)", "conduction_bottom_at": "Γ", "least_direct_gap_eV": 6.95, "least_direct_gap_at": "Γ", "band_gap_with_spin_orbit_eV": 6.92}, "ground_state": {"method": "r²SCAN", "program": "dft", "energy_above_hull_meV_per_atom": 0, "band_gap_eV": 6.17, "magnetic_order": "none"}, "notes_on_the_results": {"notes": ["The gap with spin–orbit coupling is HSE06's, less the 0.02 eV that the coupling takes from the gap in r²SCAN on this structure."], "on_the_method": {"known_error": "In our tests on 19 crystals other than halides to which it gave over 6 eV, HSE06 missed the measured gap, mostly an edge of absorption, by 0.65 eV on average, and was usually too narrow."}}, "run_times": {"this_property": ["HSE06 single point with band energies (20 atoms, 32 k-points, bands at 1 k-point): 11 s on 16 vCPUs (AMD EPYC).", "r²SCAN+SOC single point with band energies (20 atoms, 36 k-points, with a search for the band edges over many further k-points): 7 s on 16 vCPUs (AMD EPYC).", "Together these used 4.8 vCPU-minutes.", "Of these, the runs added for a study of the band edges with spin–orbit coupling (methods run: r²SCAN+SOC) used 1.9 vCPU-minutes.", "A calculation may also rest on runs that weren't added for it."]}}